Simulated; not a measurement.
{"material": "amorphous La₀.₇Ba₀.₃O₁.₃₅ on Si", "family": "amorphous insulators on silicon, germanium and other cubic channels", "design": {"channel": "Si", "host": "La", "guest": "Ba", "share": 0.3, "nitrogen": 0}, "what": "one periodic stack of amorphous La₀.₇Ba₀.₃O₁.₃₅ and Si(001), with two interfaces", "formula": "Ba13La30O74Si88", "method": "A stack is periodic, with two abrupt interfaces on Si(001), and has no native oxide, interlayer, hydrogen or fixed charge. The insulator has just enough extra anions to take the electrons of the faces' cut bonds. The insulator was melted and quenched between the faces by the learned potential PET-MAD, with every mass set to 25 u, under restraints that keep the channel whole, its back bonds free of anions, the anions apart and the film unpolarised. Then r²SCAN relaxed it for up to about eight steps at one k-point, with the channel's inner planes held, and lined up the two sides by the potentials at their atoms. The insulator's edges are medians over 6 cells of the glass alone, which PET-MAD quenched and r²SCAN relaxed. They are from PBE0 with 1/ε∞ of exact exchange, in one snapshot of PET-MAD's zero-point and 300 K vibrations. The channel's edges are HSE06's at r²SCAN's lattice, with the valence edge raised as spin–orbit coupling raises r²SCAN's. The code is our DFT code, but for the channel's lattice and spin–orbit shift and the glass's ε∞, which are VASP's.", "check_against_measurements": {"summary": "This method failed its check, against internal photoemission from one group on 12 channels and photoemission from seven groups on silicon. Between channels, a change in the insulator's conduction edge over the channel's valence edge was 0.68 eV off (root mean square), where 0.5 was allowed and predicting no change gives 0.70. A change of insulator was 0.69 eV off for electrons, against 0.64, and 0.87 for holes, against 0.92. Without silica, both were about twice as far off as predicting no change. Against internal photoemission, the conduction edges of insulators other than silica lay 0.5 eV too low on silicon, on average, and 0.5 eV too high on germanium. Barriers for holes were 0.7 eV too high on average, and Al₂O₃'s and HfO₂'s on silicon 0.9 to 2.3 eV too high. Nine of the alloy channels weren't compared, SiGe among them. The channel's gap, which the barrier for electrons subtracts, is unchecked, as are the density, the permittivity and the bonds.", "properties": {}}, "caveats": ["The potential feels no long-range field, and it sets where the ions near the interface end up, and so the interface's dipole. Melting eight pairs again in r²SCAN moved their mean barriers by up to 0.7 eV, and the standard errors leave that out.", "A stack has a gap if r²SCAN gives it over 0.3 eV at its one k-point. The others are averaged in, and the mean is unsound if they are the majority.", "By our own rule, a cell is partly crystallised if its cations' strongest Bragg peak is over half a perfect crystal's. Glassy ones have 0.15 to 0.4 of it, and some lie between.", "The hybrid's gaps of these glasses can miss those of real films by about 2 eV either way. Silica's is 9.9 eV against a measured 8.9 (Afanas'ev and Stesmans, 2000)."], "against_photoemission": "This very pair wasn't compared. In the check's AlLaO₃ on Si, the insulator's conduction edge over the channel's valence edge is within 0.1 eV of one group's measured value, and the barrier for holes is 0.36 eV above what follows from that group's gap of the insulator. In the check's LaLuO₃ on Si, the insulator's conduction edge over the channel's valence edge is 0.12 eV below one group's measured value, and the barrier for holes is 0.21 eV above what follows from that group's gap of the insulator. In the check's LaScO₃ on Si, the insulator's conduction edge over the channel's valence edge is 0.18 eV below one group's measured value, and the barrier for holes is within 0.1 eV of what follows from that group's gap of the insulator. This design may miss by another amount.", "this_stack": {"electron_barrier_ev": 1.188, "hole_barrier_ev": 2.353, "r2scan_gap_at_one_k_point_ev": 1.19}, "mean_of_all_stacks": {"electron_barrier_ev": 1.334, "hole_barrier_ev": 2.207, "percent_with_a_gap": 90.0}, "partly_crystallised": false, "strongest_bragg_peak_of_the_cations": 0.391, "mean_atom_of_the_channel_faces": {"bonds_to_insulator_anions": 2.0, "bonds_to_insulator_cations": 0.0, "bonds_along_the_face": 0.0, "share_with_under_four_bonds": 0.0}, "largest_force_left_ev_angstrom": 0.267, "quench_ps": 13.8, "structure_from_learned_potential": {"lattice_angstrom": [[10.88, 0.0, 0.0], [0.0, 10.88, 0.0], [0.0, 0.0, 34.526]], "sites_fractional": [["Si", 0.0233, 0.0308, 0.3982], ["Si", 0.2487, 0.229, 0.3962], ["Si", 0.0268, 0.5156, 0.395], ["Si", 0.224, 0.7384, 0.3962], ["Si", 0.5284, 0.017, 0.3956], ["Si", 0.733, 0.2293, 0.4015], ["Si", 0.5192, 0.5286, 0.3906], ["Si", 0.7387, 0.7291, 0.385], ["Si", 0.1362, 0.3734, 0.357], ["Si", 0.3838, 0.1213, 0.3557], ["Si", 0.1203, 0.8812, 0.3573], ["Si", 0.3719, 0.6358, 0.3549], ["Si", 0.6276, 0.3712, 0.3581], ["Si", 0.8774, 0.1327, 0.3584], ["Si", 0.6294, 0.8807, 0.3527], ["Si", 0.882, 0.6125, 0.3521], ["Si", 0.0023, 0.254, 0.3169], ["Si", 0.2516, 0.9991, 0.3165], ["Si", 0.0009, 0.7524, 0.3157], ["Si", 0.2529, 0.5017, 0.3158], ["Si", 0.5012, 0.2523, 0.3162], ["Si", 0.7577, 0.0063, 0.3157], ["Si", 0.5001, 0.7553, 0.3148], ["Si", 0.7488, 0.4926, 0.3151], ["Si", 0.125, 0.125, 0.2757], ["Si", 0.375, 0.375, 0.2757], ["Si", 0.125, 0.625, 0.2757], ["Si", 0.375, 0.875, 0.2757], ["Si", 0.625, 0.125, 0.2757], ["Si", 0.875, 0.375, 0.2757], ["Si", 0.625, 0.625, 0.2757], ["Si", 0.875, 0.875, 0.2757], ["Si", 0.0, 0.0, 0.2363], ["Si", 0.25, 0.25, 0.2363], ["Si", 0.0, 0.5, 0.2363], ["Si", 0.25, 0.75, 0.2363], ["Si", 0.5, 0.0, 0.2363], ["Si", 0.75, 0.25, 0.2363], ["Si", 0.5, 0.5, 0.2363], ["Si", 0.75, 0.75, 0.2363], ["Si", 0.125, 0.375, 0.1969], ["Si", 0.375, 0.125, 0.1969], ["Si", 0.125, 0.875, 0.1969], ["Si", 0.375, 0.625, 0.1969], ["Si", 0.625, 0.375, 0.1969], ["Si", 0.875, 0.125, 0.1969], ["Si", 0.625, 0.875, 0.1969], ["Si", 0.875, 0.625, 0.1969], ["Si", 0.0, 0.25, 0.1576], ["Si", 0.25, 0.0, 0.1576], ["Si", 0.0, 0.75, 0.1576], ["Si", 0.25, 0.5, 0.1576], ["Si", 0.5, 0.25, 0.1576], ["Si", 0.75, 0.0, 0.1576], ["Si", 0.5, 0.75, 0.1576], ["Si", 0.75, 0.5, 0.1576], ["Si", 0.125, 0.125, 0.1182], ["Si", 0.375, 0.375, 0.1182], ["Si", 0.125, 0.625, 0.1182], ["Si", 0.375, 0.875, 0.1182], ["Si", 0.625, 0.125, 0.1182], ["Si", 0.875, 0.375, 0.1182], ["Si", 0.625, 0.625, 0.1182], ["Si", 0.875, 0.875, 0.1182], ["Si", 0.9976, 0.0025, 0.0782], ["Si", 0.2505, 0.2492, 0.0789], ["Si", 0.998, 0.5004, 0.0777], ["Si", 0.2504, 0.7509, 0.0777], ["Si", 0.5005, 0.9977, 0.0774], ["Si", 0.7502, 0.2495, 0.0773], ["Si", 0.4992, 0.5009, 0.0796], ["Si", 0.7507, 0.7471, 0.0791], ["Si", 0.1244, 0.3741, 0.0395], ["Si", 0.3744, 0.1242, 0.0383], ["Si", 0.1233, 0.8773, 0.0388], ["Si", 0.3794, 0.6258, 0.0391], ["Si", 0.6219, 0.3774, 0.0397], ["Si", 0.8727, 0.1242, 0.0363], ["Si", 0.6238, 0.8653, 0.039], ["Si", 0.869, 0.6213, 0.0375], ["Si", 0.0196, 0.2356, 0.9984], ["Si", 0.2264, 0.0237, 0.9993], ["Si", 0.9793, 0.7669, 0.0012], ["Si", 0.2699, 0.4825, 0.0023], ["Si", 0.4809, 0.2712, 0.0005], ["Si", 0.7636, 0.9703, 0.0001], ["Si", 0.5188, 0.727, 0.9966], ["Si", 0.7226, 0.5145, 0.9977], ["O", 0.7825, 0.2799, 0.4426], ["O", 0.2468, 0.5515, 0.7928], ["La", 0.973, 0.3828, 0.6654], ["O", 0.1239, 0.1398, 0.8352], ["La", 0.2399, 0.7633, 0.9314], ["O", 0.3345, 0.7036, 0.6383], ["O", 0.3114, 0.0396, 0.7456], ["Ba", 0.3442, 0.806, 0.7273], ["O", 0.986, 0.4677, 0.4377], ["O", 0.5999, 0.4519, 0.65], ["La", 0.8903, 0.8538, 0.91], ["O", 0.5831, 0.7531, 0.584], ["O", 0.7669, 0.4467, 0.9587], ["O", 0.3922, 0.872, 0.5165], ["La", 0.6603, 0.5341, 0.8993], ["O", 0.9949, 0.8717, 0.6205], ["O", 0.7662, 0.2916, 0.6957], ["La", 0.3566, 0.6818, 0.5672], ["O", 0.2263, 0.5343, 0.9606], ["Ba", 0.9937, 0.0824, 0.5662], ["Ba", 0.3895, 0.2042, 0.578], ["O", 0.6265, 0.1135, 0.8872], ["O", 0.6313, 0.119, 0.4107], ["La", 0.3579, 0.3514, 0.9131], ["La", 0.3855, 0.4907, 0.6609], ["O", 0.9224, 0.2865, 0.5235], ["Ba", 0.5529, 0.8571, 0.6472], ["O", 0.1645, 0.6165, 0.8882], ["O", 0.7831, 0.0123, 0.5307], ["La", 0.0241, 0.5052, 0.9248], ["O", 0.4572, 0.7857, 0.9586], ["O", 0.2714, 0.9778, 0.9571], ["O", 0.857, 0.6229, 0.8974], ["O", 0.6446, 0.4007, 0.7735], ["La", 0.4735, 0.7444, 0.4623], ["O", 0.6079, 0.4187, 0.5078], ["O", 0.315, 0.2718, 0.7858], ["La", 0.1182, 0.1149, 0.9039], ["O", 0.7466, 0.3571, 0.8793], ["O", 0.5134, 0.0325, 0.6052], ["La", 0.3998, 0.402, 0.4874], ["O", 0.3715, 0.374, 0.9891], ["O", 0.0333, 0.7171, 0.9602], ["O", 0.8076, 0.767, 0.4239], ["La", 0.6743, 0.4878, 0.7115], ["O", 0.9761, 0.0019, 0.4415], ["Ba", 0.2088, 0.7574, 0.833], ["O", 0.1834, 0.1485, 0.5207], ["O", 0.3767, 0.4667, 0.5877], ["La", 0.5809, 0.9319, 0.5456], ["O", 0.4787, 0.4144, 0.8639], ["La", 0.8387, 0.8792, 0.4777], ["La", 0.0736, 0.6019, 0.7483], ["Ba", 0.8978, 0.7253, 0.5736], ["O", 0.9769, 0.2883, 0.9569], ["O", 0.6123, 0.6375, 0.8404], ["O", 0.8932, 0.5098, 0.7217], ["La", 0.1154, 0.7014, 0.6439], ["O", 0.4771, 0.5826, 0.7214], ["O", 0.1236, 0.1294, 0.9865], ["Ba", 0.8467, 0.626, 0.8228], ["O", 0.6207, 0.6203, 0.9814], ["O", 0.702, 0.0097, 0.9595], ["O", 0.4688, 0.9541, 0.4335], ["La", 0.0493, 0.2755, 0.473], ["O", 0.4274, 0.7662, 0.7941], ["O", 0.1247, 0.6267, 0.4071], ["O", 0.9957, 0.439, 0.7988], ["O", 0.0422, 0.2286, 0.7192], ["La", 0.1358, 0.6364, 0.4867], ["O", 0.4016, 0.8824, 0.8778], ["La", 0.5693, 0.8561, 0.8367], ["O", 0.0003, 0.2137, 0.6257], ["La", 0.322, 0.0777, 0.8146], ["O", 0.363, 0.6082, 0.5023], ["O", 0.1299, 0.7563, 0.7054], ["O", 0.1513, 0.3457, 0.8948], ["La", 0.6279, 0.212, 0.6454], ["O", 0.5252, 0.2309, 0.9574], ["Ba", 0.9316, 0.9979, 0.8172], ["O", 0.9384, 0.7053, 0.5005], ["Ba", 0.1037, 0.418, 0.571], ["O", 0.2992, 0.2626, 0.4395], ["Ba", 0.6317, 0.4997, 0.5799], ["O", 0.6931, 0.0275, 0.6775], ["O", 0.9105, 0.0732, 0.9005], ["La", 0.3214, 0.0449, 0.4816], ["O", 0.0967, 0.8889, 0.8943], ["La", 0.4798, 0.0184, 0.9253], ["O", 0.2604, 0.7815, 0.4398], ["O", 0.1704, 0.4756, 0.6773], ["Ba", 0.5958, 0.1324, 0.7399], ["Ba", 0.9359, 0.0316, 0.6747], ["O", 0.7806, 0.1562, 0.7902], ["O", 0.0155, 0.7525, 0.7905], ["La", 0.2594, 0.226, 0.7221], ["La", 0.7696, 0.208, 0.9294], ["O", 0.3421, 0.157, 0.8905], ["O", 0.1472, 0.6568, 0.5583], ["O", 0.9612, 0.5469, 0.6182], ["O", 0.4805, 0.1444, 0.5132], ["La", 0.7053, 0.229, 0.5162], ["O", 0.5288, 0.0607, 0.8078], ["O", 0.1698, 0.4298, 0.4992], ["O", 0.4698, 0.5048, 0.4342], ["O", 0.7881, 0.8528, 0.8518], ["La", 0.8824, 0.3092, 0.7593], ["La", 0.4681, 0.5467, 0.7951], ["La", 0.6249, 0.2455, 0.8355], ["O", 0.6268, 0.635, 0.4019], ["O", 0.6496, 0.785, 0.4953], ["O", 0.6462, 0.2649, 0.5806], ["La", 0.1699, 0.3748, 0.8265], ["Ba", 0.7678, 0.5343, 0.462], ["O", 0.8748, 0.8711, 0.9867], ["O", 0.4335, 0.2618, 0.6809], ["O", 0.1365, 0.1307, 0.409]]}, "structure_after_r2scan": {"lattice_angstrom": [[10.88, 0.0, 0.0], [0.0, 10.88, 0.0], [0.0, 0.0, 34.526]], "sites_fractional": [["Si", 0.0187, 0.0304, 0.3969], ["Si", 0.2427, 0.2302, 0.395], ["Si", 0.0221, 0.5181, 0.394], ["Si", 0.2205, 0.74, 0.3954], ["Si", 0.5254, 0.0186, 0.3948], ["Si", 0.731, 0.2304, 0.3999], ["Si", 0.5159, 0.5293, 0.3903], ["Si", 0.7362, 0.7289, 0.3845], ["Si", 0.1323, 0.3752, 0.3564], ["Si", 0.3806, 0.1228, 0.3553], ["Si", 0.1178, 0.8815, 0.3565], ["Si", 0.3699, 0.6368, 0.3546], ["Si", 0.6246, 0.3726, 0.3576], ["Si", 0.8745, 0.1329, 0.3573], ["Si", 0.6275, 0.8813, 0.3526], ["Si", 0.8789, 0.6143, 0.3511], ["Si", 0.0012, 0.2535, 0.3163], ["Si", 0.2507, 0.9989, 0.3161], ["Si", 0.0003, 0.752, 0.315], ["Si", 0.252, 0.502, 0.3155], ["Si", 0.5005, 0.2515, 0.3158], ["Si", 0.7561, 0.0053, 0.3152], ["Si", 0.4996, 0.7548, 0.3146], ["Si", 0.7475, 0.4921, 0.3146], ["Si", 0.125, 0.125, 0.2757], ["Si", 0.375, 0.375, 0.2757], ["Si", 0.125, 0.625, 0.2757], ["Si", 0.375, 0.875, 0.2757], ["Si", 0.625, 0.125, 0.2757], ["Si", 0.875, 0.375, 0.2757], ["Si", 0.625, 0.625, 0.2757], ["Si", 0.875, 0.875, 0.2757], ["Si", 0.0, 0.0, 0.2363], ["Si", 0.25, 0.25, 0.2363], ["Si", 0.0, 0.5, 0.2363], ["Si", 0.25, 0.75, 0.2363], ["Si", 0.5, 0.0, 0.2363], ["Si", 0.75, 0.25, 0.2363], ["Si", 0.5, 0.5, 0.2363], ["Si", 0.75, 0.75, 0.2363], ["Si", 0.125, 0.375, 0.1969], ["Si", 0.375, 0.125, 0.1969], ["Si", 0.125, 0.875, 0.1969], ["Si", 0.375, 0.625, 0.1969], ["Si", 0.625, 0.375, 0.1969], ["Si", 0.875, 0.125, 0.1969], ["Si", 0.625, 0.875, 0.1969], ["Si", 0.875, 0.625, 0.1969], ["Si", 0.0, 0.25, 0.1576], ["Si", 0.25, 0.0, 0.1576], ["Si", 0.0, 0.75, 0.1576], ["Si", 0.25, 0.5, 0.1576], ["Si", 0.5, 0.25, 0.1576], ["Si", 0.75, 0.0, 0.1576], ["Si", 0.5, 0.75, 0.1576], ["Si", 0.75, 0.5, 0.1576], ["Si", 0.125, 0.125, 0.1182], ["Si", 0.375, 0.375, 0.1182], ["Si", 0.125, 0.625, 0.1182], ["Si", 0.375, 0.875, 0.1182], ["Si", 0.625, 0.125, 0.1182], ["Si", 0.875, 0.375, 0.1182], ["Si", 0.625, 0.625, 0.1182], ["Si", 0.875, 0.875, 0.1182], ["Si", 0.9974, 0.0021, 0.0786], ["Si", 0.2513, 0.2487, 0.0787], ["Si", 0.001, 0.4985, 0.078], ["Si", 0.251, 0.75, 0.078], ["Si", 0.5004, 0.9982, 0.0775], ["Si", 0.7517, 0.2483, 0.0779], ["Si", 0.4999, 0.5008, 0.0801], ["Si", 0.7513, 0.7475, 0.0795], ["Si", 0.1261, 0.3724, 0.0387], ["Si", 0.3766, 0.1259, 0.0379], ["Si", 0.1234, 0.8765, 0.0398], ["Si", 0.3797, 0.6246, 0.0394], ["Si", 0.6257, 0.3785, 0.0412], ["Si", 0.8734, 0.1242, 0.0364], ["Si", 0.6256, 0.8671, 0.0393], ["Si", 0.874, 0.6231, 0.0391], ["Si", 0.0192, 0.2338, 0.9976], ["Si", 0.2242, 0.0231, 0.0008], ["Si", 0.9824, 0.7661, 0.0012], ["Si", 0.2759, 0.4777, 0.0022], ["Si", 0.4892, 0.2735, 0.0011], ["Si", 0.767, 0.9695, 0.9999], ["Si", 0.523, 0.7251, 0.9982], ["Si", 0.731, 0.5151, 0.0002], ["O", 0.7821, 0.2794, 0.4411], ["O", 0.2425, 0.5574, 0.7877], ["La", 0.9618, 0.3863, 0.6647], ["O", 0.1307, 0.1296, 0.8323], ["La", 0.2486, 0.7662, 0.9311], ["O", 0.3192, 0.7038, 0.6338], ["O", 0.3157, 0.0276, 0.7282], ["Ba", 0.3305, 0.7827, 0.7242], ["O", 0.9797, 0.4727, 0.4367], ["O", 0.593, 0.4511, 0.6472], ["La", 0.8901, 0.8603, 0.9093], ["O", 0.5971, 0.7645, 0.5857], ["O", 0.7811, 0.454, 0.9607], ["O", 0.3863, 0.8749, 0.5149], ["La", 0.6678, 0.5537, 0.9059], ["O", 0.9746, 0.883, 0.6163], ["O", 0.734, 0.2957, 0.7001], ["La", 0.3489, 0.6831, 0.5649], ["O", 0.2289, 0.5279, 0.9606], ["Ba", 0.9777, 0.0843, 0.5654], ["Ba", 0.3759, 0.2095, 0.5786], ["O", 0.6134, 0.0975, 0.8849], ["O", 0.6287, 0.1205, 0.4093], ["La", 0.3412, 0.3784, 0.9097], ["La", 0.3768, 0.4906, 0.6561], ["O", 0.9083, 0.2976, 0.522], ["Ba", 0.5312, 0.8651, 0.6473], ["O", 0.1787, 0.6118, 0.8892], ["O", 0.7725, 0.0161, 0.5283], ["La", 0.0272, 0.5066, 0.9241], ["O", 0.4651, 0.7803, 0.9592], ["O", 0.2699, 0.9689, 0.9598], ["O", 0.8598, 0.623, 0.8956], ["O", 0.6512, 0.4537, 0.7746], ["La", 0.4665, 0.7455, 0.4615], ["O", 0.6003, 0.4215, 0.5058], ["O", 0.2881, 0.2547, 0.7706], ["La", 0.1254, 0.1157, 0.9011], ["O", 0.696, 0.3606, 0.8844], ["O", 0.4966, 0.033, 0.6023], ["La", 0.39, 0.402, 0.487], ["O", 0.382, 0.3752, 0.9876], ["O", 0.0352, 0.7149, 0.9603], ["O", 0.8072, 0.7639, 0.4234], ["La", 0.6658, 0.5045, 0.7085], ["O", 0.9709, 0.0031, 0.4402], ["Ba", 0.1948, 0.7565, 0.8338], ["O", 0.1626, 0.1464, 0.5168], ["O", 0.3792, 0.4706, 0.5835], ["La", 0.5718, 0.9365, 0.5452], ["O", 0.4152, 0.3992, 0.8468], ["La", 0.8325, 0.8796, 0.4768], ["La", 0.0594, 0.6041, 0.749], ["Ba", 0.8538, 0.7358, 0.574], ["O", 0.9756, 0.2842, 0.9558], ["O", 0.589, 0.6441, 0.849], ["O", 0.8868, 0.5104, 0.7191], ["La", 0.0981, 0.716, 0.6361], ["O", 0.4697, 0.5914, 0.7136], ["O", 0.1213, 0.1259, 0.9866], ["Ba", 0.8237, 0.6306, 0.8202], ["O", 0.6268, 0.6191, 0.9837], ["O", 0.7099, 0.0069, 0.9583], ["O", 0.4657, 0.9571, 0.433], ["La", 0.0373, 0.2755, 0.4718], ["O", 0.4163, 0.7835, 0.7954], ["O", 0.1219, 0.6278, 0.4054], ["O", 0.9908, 0.4403, 0.7974], ["O", 0.0144, 0.2256, 0.7164], ["La", 0.1263, 0.6368, 0.4863], ["O", 0.3894, 0.8796, 0.8852], ["La", 0.5506, 0.8702, 0.8421], ["O", 0.9654, 0.2153, 0.625], ["La", 0.2947, 0.0567, 0.794], ["O", 0.3514, 0.61, 0.5], ["O", 0.116, 0.7395, 0.6998], ["O", 0.1449, 0.3469, 0.8901], ["La", 0.6162, 0.2206, 0.6433], ["O", 0.5531, 0.2284, 0.9614], ["Ba", 0.9085, 0.016, 0.8202], ["O", 0.9282, 0.7062, 0.5025], ["Ba", 0.079, 0.4241, 0.5688], ["O", 0.2904, 0.2639, 0.4385], ["Ba", 0.6216, 0.5005, 0.577], ["O", 0.6745, 0.0287, 0.6775], ["O", 0.9082, 0.0785, 0.8964], ["La", 0.3122, 0.0475, 0.4801], ["O", 0.0917, 0.8883, 0.8938], ["La", 0.4743, 0.0276, 0.9311], ["O", 0.2535, 0.7863, 0.4389], ["O", 0.1726, 0.4234, 0.6735], ["Ba", 0.5749, 0.1297, 0.7369], ["Ba", 0.9111, 0.039, 0.674], ["O", 0.7481, 0.1709, 0.7921], ["O", 0.0029, 0.7544, 0.7909], ["La", 0.2349, 0.2241, 0.7069], ["La", 0.7652, 0.2088, 0.9283], ["O", 0.338, 0.1759, 0.9072], ["O", 0.1444, 0.6595, 0.5581], ["O", 0.9499, 0.5576, 0.6177], ["O", 0.4649, 0.1571, 0.511], ["La", 0.6934, 0.232, 0.514], ["O", 0.4957, 0.0644, 0.8068], ["O", 0.1578, 0.4314, 0.4987], ["O", 0.4661, 0.5047, 0.4335], ["O", 0.7764, 0.8543, 0.8524], ["La", 0.8606, 0.318, 0.7598], ["La", 0.4646, 0.5586, 0.7983], ["La", 0.5886, 0.2402, 0.8375], ["O", 0.6242, 0.6355, 0.4011], ["O", 0.6432, 0.7856, 0.4948], ["O", 0.6349, 0.2654, 0.5781], ["La", 0.179, 0.3683, 0.8194], ["Ba", 0.7632, 0.5371, 0.4633], ["O", 0.8769, 0.869, 0.9872], ["O", 0.4122, 0.2613, 0.666], ["O", 0.1311, 0.1311, 0.4065]]}, "definitions": "The barrier for holes is the channel's valence edge less the insulator's, and that for electrons is the insulator's conduction edge less the channel's. By our own rule, the glass's valence edge passes over one filled level for every 20 anions, which in oxides usually puts it 0.2 to 0.7 eV under the highest, and with nitrogen can put it further. Its conduction edge passes over up to as many empty levels that are spread over fewer than ten atoms.", "run_times": ["r²SCAN and HSE06 on the channel's crystal in our DFT code (8 atoms): 26 s on 16 vCPUs (Intel Xeon).", "melt, quench and vibrations of the glass with PET-MAD, 6 runs (94 atoms): 910 to 2,899 s each on 4 vCPUs (AMD EPYC, Intel Xeon).", "r²SCAN relaxation of the glass in our DFT code, 6 runs (94 atoms): 314 to 965 s each on 16 vCPUs (AMD EPYC, Intel Xeon).", "levels of the glass in our DFT code, once with HSE06 and twice with dielectric-dependent PBE0, 6 runs (94 atoms): 373 to 571 s each on 16 vCPUs (AMD EPYC, Intel Xeon).", "melt and quench of the insulator on the channel with PET-MAD, 10 runs (205 atoms): 444 to 1,368 s each on 16 vCPUs (AMD EPYC, Intel Xeon).", "r²SCAN relaxation of the stack in our DFT code, 10 runs (205 atoms): 143 to 849 s each on 16 vCPUs (AMD EPYC, Intel Xeon)."]}